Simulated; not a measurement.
{"formula": "Cu2ZrTe2Se", "space_group": "C2/m", "property": "surface energy and band edges", "of": {"face": "(2 0 -1)", "termination": "Se, with Te at 0.18 Å beneath it as cut"}, "method": {"name": "r²SCAN on a slab, with HSE06 for the band edges that are marked so", "program": "dft", "known_error": "In our tests on ten faces, ionisation energies were on average 0.4 eV off in HSE06 and 0.8 in r²SCAN, and up to 1.1 and 1.7 too low (MgO), and seven faces' affinities 0.3 and 0.4 eV off on average, and up to 0.9 and 1.2; the surface energy is untested."}, "notes": ["The cut breaks 4.3 Zr–Te (3.13 Å) bonds per nm², for the two new faces together.", "The slab is bare and stoichiometric. A learned potential (PET-OMat) chose its cut and starting positions, from which r²SCAN relaxed it, with its middle held. A reconstruction may have been missed.", "The values leave out spin–orbit coupling.", "The remaining notes are on the crystal's structure and ground state.", "r²SCAN puts Cu's and Ag's filled d levels too high, so such a compound's gap is typically 0.6 to 1.1 eV too narrow, and can close."], "structure": {"cell": {"a": 20.004, "b": 4.04, "c": 7.271, "beta": 98.58}, "sites": [["Cu", "4i", 0.0454, 0, 0.1577], ["Cu", "4i", 0.2866, 0, 0.5765], ["Zr", "4i", 0.3583, 0, 0.9504], ["Te", "4i", 0.2496, 0, 0.2191], ["Te", "4i", 0.4184, 0, 0.6298], ["Se", "4i", 0.0812, 0, 0.8535]], "relaxed_in": "r²SCAN", "starting_structure": "a calculated one, made by putting other elements into a structure from the Materials Project or the Crystallography Open Database and relaxing it with the learned potential PET-OMat", "slab": {"atoms": 36, "thickness_A": 18.8, "surface_cell": {"a": 4.04, "b": 11.63, "gamma": 80.0}}}, "values": {"surface_energy_J_per_m2": 0.19, "ionisation_energy_eV": 4.56, "electron_affinity_eV": 4.25, "ionisation_energy_hse06_eV": 4.86, "electron_affinity_hse06_eV": 4.16, "gap_at_face_eV": 0.31, "tensile_surface_stress_averaged_over_directions_N_per_m": 0.4, "outer_atoms_move_out_from_slab_middle_A": {"Se": -0.04}}, "ground_state": {"method": "r²SCAN", "program": "dft", "energy_above_hull_meV_per_atom": 0, "magnetic_order": "none"}, "run_times": {"this_property": ["The learned potential PET-OMat, first guess at the structure, which DFT may not use (12 atoms): 7 s on 4 vCPUs (Intel Xeon).", "The learned potential PET-OMat, screening and relaxations of candidate slabs, 3 runs (at most 128 atoms): from 30 s (1 face) to 5.4 min (14 faces) on 16 vCPUs (AMD EPYC), summing to 7.5 min.", "r²SCAN relaxation in a fixed cell, 6 runs (cell with vacuum): from 22 s (36 atoms, 24 k-points, 2 steps) to 93 s (60 atoms, 12 k-points, 5 steps) on 16 vCPUs (AMD EPYC), summing to 3.9 min.", "r²SCAN single point, 6 runs (cell with vacuum): from 19 s (24 atoms, 21 k-points) to 67 s (60 atoms, 14 k-points) on 16 vCPUs (AMD EPYC), summing to 3.6 min.", "r²SCAN single point, 6 runs: from 31 s (12 atoms, 112 k-points) to 41 s (36 atoms, 4 k-points, cell with vacuum) on 4 vCPUs, summing to 3.5 min.", "r²SCAN single point with band energies, 3 runs (cell with vacuum): from 54 s (36 atoms, 28 k-points, bands at 26 k-points) to 3.0 min (60 atoms, 14 k-points, bands at 24 k-points) on 16 vCPUs (AMD EPYC), summing to 4.8 min.", "r²SCAN single point with band energies, 2 runs (12 atoms, bands at 1 k-point): 16 s (64 k-points) and 20 s (80 k-points) on 4 vCPUs.", "HSE06 single point with band energies (12 atoms, 64 k-points, bands at 4 k-points): 38 s on 16 vCPUs (AMD EPYC).", "HSE06 single point (12 atoms, 64 k-points): 3.7 min on 16 vCPUs (AMD EPYC).", "HSE06 single point, 3 runs (cell with vacuum): from 73 s (24 atoms, 12 k-points) to 2.1 min (36 atoms, 4 k-points) on 16 vCPUs (AMD EPYC), summing to 4.7 min.", "Together these used 8.0 vCPU-hours.", "These runs were for 3 cuts of its faces together."]}}